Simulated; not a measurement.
{"formula": "Pt9ZnAl2", "space_group": "P4/mmm", "property": "electric field gradients and quadrupole couplings", "method": {"name": "r²SCAN", "program": "dft", "known_error": "These runs use's own PAW data, which differ from the ground state's."}, "notes": ["The gradients are for atoms at rest. Vzz is the tensor's principal value of largest size. A coupling is the size of eQVzz/h, for the isotope's tabulated quadrupole moment Q (Stone, IAEA, INDC(NDS)-0833, 2021). A site's number counts its element's sites in the structure's order.", "Spin–orbit coupling is left out, which can move the gradients at and beside Pt. In our tests it moved some heavy elements' by next to nothing, and Bi's in Bi₂Se₃ by over half."], "caution": "Some of these results are doubtful; see the notes after them.", "structure": {"cell": {"a": 3.895, "c": 11.658}, "sites": [["Pt", "1a", 0, 0, 0], ["Pt", "2e", 0, 0.5, 0.5], ["Pt", "2g", 0, 0, 0.3345], ["Pt", "4i", 0, 0.5, 0.1686], ["Zn", "1c", 0.5, 0.5, 0], ["Al", "2h", 0.5, 0.5, 0.3304]], "relaxed_in": "r²SCAN", "starting_structure": "a calculated one from the Alexandria database"}, "values": {"sites": {"Pt1": {"Vzz_1e21_V_per_m2": -7.29, "asymmetry": 0.0, "Vzz_axis": "along c"}, "Pt2": {"Vzz_1e21_V_per_m2": -11.3, "asymmetry": 0.02, "Vzz_axis": "at right angles to c"}, "Pt3": {"Vzz_1e21_V_per_m2": -11.4, "asymmetry": 0.0, "Vzz_axis": "along c"}, "Pt4": {"Vzz_1e21_V_per_m2": -9.7, "asymmetry": 0.01, "Vzz_axis": "at right angles to c"}, "Zn": {"Vzz_1e21_V_per_m2": 0.61, "asymmetry": 0.0, "isotope": "67Zn", "quadrupole_coupling_size_MHz": 1.79, "highest_NQR_line_MHz": 0.538}, "Al": {"Vzz_1e21_V_per_m2": -0.12, "asymmetry": 0.0, "isotope": "27Al", "quadrupole_coupling_size_MHz": 0.408, "highest_NQR_line_MHz": 0.122}}}, "ground_state": {"method": "r²SCAN", "program": "dft", "energy_above_hull_meV_per_atom": 11, "magnetic_order": "none"}, "notes_on_the_results": {"notes": ["By Löwdin's projections in the DFT code, Pt2's d orbitals hold 8.95 electrons, and dxy + dx²−y² − (dxz + dyz)/2 − dz² is +0.06, with z along the axis of Vzz; Pt3's d orbitals hold 8.96 electrons, and dxy + dx²−y² − (dxz + dyz)/2 − dz² is +0.06, with z along the axis of Vzz; Pt4's d orbitals hold 9.00 electrons, and dxy + dx²−y² − (dxz + dyz)/2 − dz² is +0.09, with z along the axis of Vzz. These counts move charge from anions to cations, so they compare only between sites with like neighbours, and to about 0.03 electron. A positive imbalance makes Vzz more positive, but uneven p orbitals, which aren't counted, often outweigh it.", "The gradient at Pt1, Pt2, Pt3 and Pt4 is what is left of large parts that cancel.", "At Zn and Al, a coarser mesh of k-points may change the gradient by up to a quarter, or by 0.04 × 10²¹ V/m² where it is small.", "We haven't compared a gradient at Pt1, Pt2, Pt3 and Pt4 with measurement, so the known error doesn't cover it."]}, "run_times": {"this_property": ["r²SCAN single point with electric field gradients (12 atoms, 1,024 k-points): 40 s on 4 vCPUs (Intel Xeon).", "r²SCAN single point with electric field gradients on a coarser k-mesh as a check (12 atoms, 486 k-points): 23 s on 4 vCPUs (Intel Xeon).", "r²SCAN single point (12 atoms, 486 k-points): 35 s on 4 vCPUs (AMD EPYC).", "Together these used 6.5 vCPU-minutes."]}}